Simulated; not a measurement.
{"formula": "SrSmAlO4", "space_group": "I4mm", "property": "orbital make-up of the electronic states", "method": {"name": "r²SCAN, with Löwdin's projections of the states", "program": "our DFT code", "known_error": "In our tests on 61 crystals, our DFT code and VASP agreed within 0.05 eV on a centre and 1 point on a share nine times in ten, but another choice of orbitals often changes a share by 10 to 60% of itself, and typically moves a centre by 0.1 eV, or by 0.3 for an early metal's d and 0.7 for a metal's p."}, "notes": ["Our DFT code projects the states on free atoms' orbitals, made orthogonal by Löwdin's method, and our own script averages over energy, so counts and shares are approximate.", "A shell's centre is the mean energy of the middle 80% of its filled states, over all its element's atoms, and its marks are the means around their 10% and 90% points. Its count includes its share of the bonds, so a formally empty shell has one too.", "What a shell has below the lowest energy that is counted, as in the 2s bands of N, O and F, is left out, so its count can be short.", "Energies are from the valence-band top, and states are counted down to −12 eV. A shell may have gaps between its marks, so its centre is a mean and needn't be a level. Weight in a distant band can pull a mark far out, and the centre too.", "The shares of the highest filled and the lowest empty state are means over any states that are degenerate with them. Those within 0.3 eV can differ, since a flatter band nearby can outweigh that state.", "The rest of the states lies in shells that aren't named, such as most elements' outer s, or in no orbital, as between the atoms. Most metals' empty p shells aren't projected on, so their neighbours' counts and shares take in part of that weight.", "The empty d shell of Sr is projected on for the shares, and not for the counts.", "The d shells of Sr and Sm are wide enough to take in part of the neighbours' states, so their weight in the filled states can be too high.", "The remaining notes are on the crystal's structure and ground state.", "Sm is calculated as trivalent, with its 4f electrons held in the core, so their moment and levels are left out. Its PAW file is pslibrary's, regenerated with an added f projector that was set by agreement with VASP.", "Sm's empty 4f level may really lie below the conduction band, and narrow the gap.", "The gap in r²SCAN is usually too narrow, unless a real 4f level lies inside it."], "structure": {"cell": {"a": 3.717, "c": 12.271}, "sites": [["Sr", "2a", 0, 0, 0], ["Sm", "2a", 0, 0, 0.2838], ["Al", "2a", 0, 0, 0.6412], ["O", "2a", 0, 0, 0.4771], ["O", "2a", 0, 0, 0.805], ["O", "4b", 0, 0.5, 0.1512]], "relaxed_in": "r²SCAN", "starting_structure": "a calculated one from the Materials Project"}, "values": {"filled_shells": {"Sm 5d": {"electrons_per_atom": 1.3, "centre_eV": -2.25, "lower_mark_eV": -4.1, "upper_mark_eV": -0.9}, "Al 3p": {"electrons_per_atom": 0.6, "centre_eV": -3.58, "lower_mark_eV": -5.2, "upper_mark_eV": -1.7}, "O 2p": {"electrons_per_atom": 5.1, "centre_eV": -1.83, "lower_mark_eV": -4.3, "upper_mark_eV": -0.4}}, "shares_within_0.3_eV_of_the_valence_band_top_percent": {"O 2p": 94, "Sm 5d": 2, "Sr 4d": 1, "the rest": 2}, "shares_within_0.3_eV_of_the_conduction_band_bottom_percent": {"Sm 5d": 61, "Sr 4d": 28, "O 2p": 6, "the rest": 6}, "shares_of_the_highest_filled_state_percent": {"O 2p": 95, "Sm 5d": 4, "Sr 4d": 1, "the rest": 1}, "shares_of_the_lowest_empty_state_percent": {"Sm 5d": 59, "Sr 4d": 31, "O 2p": 4, "the rest": 6}}, "ground_state": {"method": "r²SCAN", "program": "our DFT code", "energy_above_hull_meV_per_atom": 8, "magnetic_order_without_4f_moments": "none"}, "run_times": {"this_property": ["Our DFT code, r²SCAN single point with density of states, 2 runs (7 atoms, 7×7×7 k-mesh, 16×16×16 k-mesh for the density of states): 17 to 19 s each on 16 vCPUs (Intel Xeon).", "Of these, the runs added for the analysis of the shells (methods run: r²SCAN) used 4.5 vCPU-minutes.", "Of these, the runs added for the analysis of the band edges (methods run: r²SCAN) used 5.1 vCPU-minutes.", "A calculation may also rest on runs that weren't added for it."]}}